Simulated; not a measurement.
{"formula": "Y6Ge2PTe3", "space_group": "C2/m", "property": "electric field gradients and quadrupole couplings", "method": {"name": "r²SCAN+rVV10", "program": "dft", "known_error": "In our tests on 74 crystals, 83 quadrupole couplings of various elements lay typically 10% from the measured ones, and within 25% four times in five, though small ones can be far off."}, "notes": ["The gradients are for atoms at rest. Vzz is the tensor's principal value of largest size. A coupling is the size of eQVzz/h, for the isotope's tabulated quadrupole moment Q (Stone, IAEA, INDC(NDS)-0833, 2021). A site's number counts its element's sites in the structure's order.", "Spin–orbit coupling is left out, which can move the gradients at and beside Te. In our tests it moved some heavy elements' by next to nothing, and Bi's in Bi₂Se₃ by over half."], "caution": "Some of these results are doubtful; see the notes after them.", "values": {"sites": {"Y1": {"Vzz_1e21_V_per_m2": 2.31, "asymmetry": 0.33}, "Y2": {"Vzz_1e21_V_per_m2": 0.73, "asymmetry": 0.01}, "Y3": {"Vzz_1e21_V_per_m2": -2.3, "asymmetry": 0.19}, "Ge": {"Vzz_1e21_V_per_m2": 0.88, "asymmetry": 0.57, "Vzz_axis": "at 58° to its shortest bond (to Y)", "isotope": "73Ge", "quadrupole_coupling_size_MHz": 4.17, "highest_NQR_line_MHz": 0.677}, "P": {"Vzz_1e21_V_per_m2": -0.58, "asymmetry": 0.37}, "Te1": {"Vzz_1e21_V_per_m2": 2.78, "asymmetry": 0.4}, "Te2": {"Vzz_1e21_V_per_m2": 2.38, "asymmetry": 0.19}}}, "structure": {"cell": {"a": 18.573, "b": 4.196, "c": 8.541, "beta": 104.77}, "sites": [["Y", "4i", 0.1588, 0, 0.0996], ["Y", "4i", 0.1732, 0, 0.5658], ["Y", "4i", 0.4925, 0, 0.7698], ["Ge", "4i", 0.3342, 0, 0.6689], ["P", "2a", 0, 0, 0], ["Te", "2c", 0, 0, 0.5], ["Te", "4i", 0.334, 0, 0.1663]], "relaxed_in": "r²SCAN+rVV10", "starting_structure": "a calculated one from the Alexandria database"}, "ground_state": {"method": "r²SCAN+rVV10", "program": "dft", "energy_above_hull_meV_per_atom": 1, "magnetic_order": "none"}, "notes_on_the_results": {"notes": ["At Ge, a coarser mesh of k-points changes the gradient by 9%.", "By Löwdin's projections, Ge's p orbital along the axis of Vzz holds 1.17 electrons, and the two across it 1.14 each on average. These counts move charge from anions to cations, so they compare only between sites with like neighbours, and to about 0.03 electron. In our tests an imbalance of under 0.2 electron followed the gradient poorly.", "At Y1, Y2, Y3, P, Te1 and Te2, a coarser mesh of k-points may change the gradient by up to a quarter, or by 0.04 × 10²¹ V/m² where it is small."]}, "run_times": {"this_property": ["r²SCAN+rVV10 single point with electric field gradients, 2 runs (12 atoms): 16 s (288 k-points) and 25 s (600 k-points) on 16 vCPUs (AMD EPYC).", "r²SCAN+rVV10 single point (12 atoms, 288 k-points): 20 s on 16 vCPUs (AMD EPYC).", "Together these used 16 vCPU-minutes."]}}